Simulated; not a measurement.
{"formula": "Rb2InRhO4", "space_group": "P-3m1", "property": "spin–orbit splittings at the band edges", "method": {"name": "r²SCAN with spin–orbit coupling", "program": "dft", "known_error": "In our tests on 11 semiconductors with no atom heavier than tellurium, r²SCAN's split-off energies were typically 5% under the measured ones (in Carrier and Wei, arXiv:cond-mat/0403409), while its gaps are usually too narrow, and its spin splittings have had only one test against measurement (Sakano et al., arXiv:1205.3005)."}, "notes": ["The bands, and so the gap, were made self-consistent with spin–orbit coupling, with no atom moved.", "The crystal has an inversion, which with time reversal keeps every level twofold, so no band's spins are split.", "Coordinates of k are in the reciprocal axes of the conventional cell.", "The remaining notes are on the crystal's structure and ground state.", "The gap of an oxide of Zn, Cd, In or tetravalent Sn in r²SCAN is often half the real one."], "structure": {"cell": {"a": 3.288, "c": 12.327}, "sites": [["Rb", "2d", "1/3", "2/3", 0.2616], ["In", "1a", 0, 0, 0], ["Rh", "1b", 0, 0, 0.5], ["O", "2d", "1/3", "2/3", 0.5744], ["O", "2d", "1/3", "2/3", 0.9074]], "relaxed_in": "r²SCAN", "starting_structure": "a calculated one from the Open Quantum Materials Database"}, "values": {"r²SCAN_gap_without_the_coupling_eV": 1.62, "r²SCAN_gap_with_the_coupling_eV": 1.62, "valence_top_at": "near k = (0.06, 0.03, 0.5)", "conduction_bottom_at": "near k = (0.47, 0, 0.33)", "valence_spin_splitting_meV": 0, "valence_spin_splitting_coefficient_α_eV_Å": 0, "conduction_spin_splitting_meV": 0, "conduction_spin_splitting_coefficient_α_eV_Å": 0}, "ground_state": {"method": "r²SCAN", "program": "dft", "energy_above_hull_meV_per_atom": 8, "magnetic_order": "none"}, "notes_on_the_results": {"notes": ["Without the coupling, neither edge is a threefold level that lies clear of the other bands, so no split-off energy is given."]}, "run_times": {"this_property": ["r²SCAN+SOC single point with band energies (8 atoms, 98 k-points, with a search for the band edges over many further k-points): 7 s on 16 vCPUs (Intel Xeon)."]}}